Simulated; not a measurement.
{"series": "Ru(Me-amd)2* → Ru(Me-amd)* + Me-amd* (Me-amd is N,N'-dimethylacetamidinate, C4H9N2), on the clean faces of conductors", "what_changes": "the face", "about": "These values are gathered from the members' own records, and the series may have further members that aren't given here. A pair of members is compared in the methods that have both. The methods disagree on it if two put it in opposite orders, each by more than any stated margin, and it's otherwise too close to tell if one is within that margin. Signs are counted likewise. A percentage is null where the mean size is within the margin. Agreement between methods doesn't show that they're right.", "quantities": [{"quantity": "the reaction's energy, in eV", "methods_and_checks": ["Plane-wave PAW DFT. rev-vdW-DF2 made the structures and vibrations, from starts that learned potentials proposed, and r²SCAN+rVV10, optB88-vdW and RPBE are single points on those structures. optB88-vdW is close kin to rev-vdW-DF2, so their agreement shows little, and RPBE has no dispersion, so it binds large fragments too weakly. A star marks what is adsorbed. Each fragment is alone in its cell on a clean face, where a film that grows is crowded and rough. Energies are electronic, with no zero-point energy unless they say so. Against 9 binding energies of H, O and small molecules on Ru, Rh and Ir, derived from measurements, the mean absolute error was 0.33 eV (29% of the mean size) in rev-vdW-DF2, 0.49 (43%) in r²SCAN+rVV10, 0.33 (29%) in optB88-vdW and 0.29 (25%) in RPBE. In rev-vdW-DF2, all of them were too strong. RPBE's error is mostly that of NH₃ and two alkanes, which it binds too weakly or not at all. In rev-vdW-DF2, 7 differences between them of over 0.2 eV (0.61 on average) were 25% off, and 100% had the right sign. So rev-vdW-DF2 missed our pass mark (0.2 eV and 25%, with differences under 50% off and 85% right in sign). Trends between faces are barely tested. No measured case had a halogen, a precursor or a large ligand, or was on Mo or a compound. In all 26 whole reactions that were checked against tabulated enthalpies (of metal halides, carbonyls and RuO₄), all four methods put the way from the gaseous precursor to the film too far uphill, by a mean 1.6 to 1.9 eV a molecule (47% to 57% of the mean size). Their spread doesn't show this error, and how it's shared among the steps is unknown."], "members": [{"member": "CsCl-type RuSi(110)", "rev-vdW-DF2": 0.72, "r²SCAN+rVV10": 0.73, "optB88-vdW": 0.71, "RPBE": -0.02}, {"member": "Ru(0001)", "rev-vdW-DF2": 0.14, "r²SCAN+rVV10": 0.03, "optB88-vdW": 0.04, "RPBE": -0.49}, {"member": "Ru(10-11)", "rev-vdW-DF2": 0.05, "r²SCAN+rVV10": -0.02, "optB88-vdW": 0.04, "RPBE": -0.09}, {"member": "Ru(10-15)", "rev-vdW-DF2": -0.38, "r²SCAN+rVV10": -0.53, "optB88-vdW": -0.42, "RPBE": -0.79}, {"member": "RuAl(100)", "rev-vdW-DF2": -0.01, "r²SCAN+rVV10": 0.1, "optB88-vdW": -0.15, "RPBE": -0.55}, {"member": "RuAl(110)", "rev-vdW-DF2": 0.59, "r²SCAN+rVV10": 0.65, "optB88-vdW": 0.47, "RPBE": -0.47}], "agreement": {"margin": 0.05, "all methods but RPBE": {"on_each_member's_sign": {"agree": 3, "disagree": 1, "too_close_to_tell": 2}, "on_each_pair's_order": {"agree": 12, "disagree": 2, "too_close_to_tell": 1}}, "all methods": {"on_each_member's_sign": {"agree": 1, "disagree": 3, "too_close_to_tell": 2}, "on_each_pair's_order": {"agree": 10, "disagree": 4, "too_close_to_tell": 1}}, "r²SCAN+rVV10 against rev-vdW-DF2": {"on_each_member's_sign": {"agree": 3, "disagree": 0, "too_close_to_tell": 3}, "on_each_pair's_order": {"agree": 12, "disagree": 2, "too_close_to_tell": 1}, "mean_difference": -0.025, "mean_absolute_difference_as_percent_of_the_mean_size": 27.0, "mean_absolute_difference_in_changes_between_members_as_percent_of_their_mean_size": 25.6}, "optB88-vdW against rev-vdW-DF2": {"on_each_member's_sign": {"agree": 3, "disagree": 0, "too_close_to_tell": 3}, "on_each_pair's_order": {"agree": 14, "disagree": 0, "too_close_to_tell": 1}, "mean_difference": -0.07, "mean_absolute_difference_as_percent_of_the_mean_size": 22.2, "mean_absolute_difference_in_changes_between_members_as_percent_of_their_mean_size": 14.1}, "RPBE against rev-vdW-DF2": {"on_each_member's_sign": {"agree": 1, "disagree": 2, "too_close_to_tell": 3}, "on_each_pair's_order": {"agree": 12, "disagree": 2, "too_close_to_tell": 1}, "mean_difference": -0.587, "mean_absolute_difference_as_percent_of_the_mean_size": 186.2, "mean_absolute_difference_in_changes_between_members_as_percent_of_their_mean_size": 76.9}}}, {"quantity": "the barrier, as the rise from the reactants to the highest of them, the top and the products, in eV", "methods_and_checks": ["Plane-wave PAW DFT. rev-vdW-DF2 made the structures and vibrations, from starts that learned potentials proposed, and r²SCAN+rVV10, optB88-vdW and RPBE are single points on those structures. optB88-vdW is close kin to rev-vdW-DF2, so their agreement shows little, and RPBE has no dispersion, so it binds large fragments too weakly. A star marks what is adsorbed. Each fragment is alone in its cell on a clean face, where a film that grows is crowded and rough. Energies are electronic, with no zero-point energy unless they say so. Against 15 barriers of small molecules on Ru, Rh, Ir and NiAl, derived from measurements (three are those of functionals that match molecular beams, one of them RPBE), the mean absolute error was 0.41 eV (46% of the mean size) in rev-vdW-DF2, 0.50 (55%) in r²SCAN+rVV10, 0.35 (39%) in optB88-vdW and 0.16 (18%) in RPBE. On average rev-vdW-DF2 put the 7 from the gas 0.56 eV (77%) too low, the 5 splittings on the surface 0.29 eV (31%) too low and the 3 recombinations 0.28 eV (22%) too high. In rev-vdW-DF2, 29 differences between them of over 0.2 eV (0.87 on average) were 58% off, and 86% had the right sign. So rev-vdW-DF2 missed our pass mark (0.2 eV and 25%, with differences under 50% off and 85% right in sign). RPBE met it. Trends between faces are barely tested. No measured case had a halogen, a precursor or a large ligand, or was on Mo or a silicide. In all 26 whole reactions that were checked against tabulated enthalpies (of metal halides, carbonyls and RuO₄), all four methods put the way from the gaseous precursor to the film too far uphill, by a mean 1.6 to 1.9 eV a molecule (47% to 57% of the mean size). Their spread doesn't show this error, and how it's shared among the steps is unknown."], "members": [{"member": "CsCl-type RuSi(110)", "rev-vdW-DF2": 1.12, "r²SCAN+rVV10": 1.16, "optB88-vdW": 1.04, "RPBE": 0.64}, {"member": "Ru(0001)", "rev-vdW-DF2": 0.8, "r²SCAN+rVV10": 0.79, "optB88-vdW": 0.61, "RPBE": 0.0}, {"member": "Ru(10-11)", "rev-vdW-DF2": 1.67, "r²SCAN+rVV10": 1.69, "optB88-vdW": 1.58, "RPBE": 1.4}, {"member": "Ru(10-15)", "rev-vdW-DF2": 0.3, "r²SCAN+rVV10": 0.28, "optB88-vdW": 0.18, "RPBE": 0.03}, {"member": "RuAl(100)", "note": "The saddle's mode hardly changes the reacting Ru–N distance, so it's mainly another motion, such as a turn, a slide or an approach to the slab. On a rigid slab the saddle has no imaginary mode, so its lowest one is left out of the rates.", "rev-vdW-DF2": 1.34, "r²SCAN+rVV10": 1.54, "optB88-vdW": 1.24, "RPBE": 0.92}, {"member": "RuAl(110)", "rev-vdW-DF2": 1.87, "r²SCAN+rVV10": 1.93, "optB88-vdW": 1.77, "RPBE": 1.69}], "agreement": {"margin": 0.05, "all methods but RPBE": {"on_each_member's_sign": {"agree": 6, "disagree": 0}, "on_each_pair's_order": {"agree": 15, "disagree": 0}}, "all methods": {"on_each_member's_sign": {"agree": 4, "disagree": 0, "too_close_to_tell": 2}, "on_each_pair's_order": {"agree": 14, "disagree": 0, "too_close_to_tell": 1}}, "r²SCAN+rVV10 against rev-vdW-DF2": {"on_each_member's_sign": {"agree": 6, "disagree": 0}, "on_each_pair's_order": {"agree": 15, "disagree": 0}, "mean_difference": 0.0483, "mean_absolute_difference_as_percent_of_the_mean_size": 4.9, "mean_absolute_difference_in_changes_between_members_as_percent_of_their_mean_size": 12.5}, "optB88-vdW against rev-vdW-DF2": {"on_each_member's_sign": {"agree": 6, "disagree": 0}, "on_each_pair's_order": {"agree": 15, "disagree": 0}, "mean_difference": -0.113, "mean_absolute_difference_as_percent_of_the_mean_size": 9.6, "mean_absolute_difference_in_changes_between_members_as_percent_of_their_mean_size": 6.0}, "RPBE against rev-vdW-DF2": {"on_each_member's_sign": {"agree": 4, "disagree": 0, "too_close_to_tell": 2}, "on_each_pair's_order": {"agree": 14, "disagree": 0, "too_close_to_tell": 1}, "mean_difference": -0.403, "mean_absolute_difference_as_percent_of_the_mean_size": 34.1, "mean_absolute_difference_in_changes_between_members_as_percent_of_their_mean_size": 36.3}}}]}